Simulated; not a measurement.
{"formula": "Co3Rh4", "space_group": "I4/mmm", "property": "orbital make-up of the electronic states", "method": {"name": "r²SCAN, with Löwdin's projections of the states", "program": "our DFT code", "known_error": "In our tests on 61 crystals, our DFT code and VASP agreed within 0.05 eV on a centre and 1 point on a share nine times in ten, but another choice of orbitals often changes a share by 10 to 60% of itself, and typically moves a centre by 0.1 eV, or by 0.3 for an early metal's d and 0.7 for a metal's p."}, "notes": ["Our DFT code projects the states on free atoms' orbitals, made orthogonal by Löwdin's method, and our own script averages over energy, so counts and shares are approximate.", "A shell's centre is the mean energy of the middle 80% of its filled states, over all its element's atoms, and its marks are the means around their 10% and 90% points. Its count includes its share of the bonds, so a formally empty shell has one too.", "Energies are from the Fermi level, and states are counted down to −12 eV. A shell may have gaps between its marks, so its centre is a mean and needn't be a level. Weight in a distant band can pull a mark far out, and the centre too.", "Densities of states are of both spins, and are converged to about 5%, except beside narrow peaks and in dips. Those at the Fermi level are averaged over about 0.1 eV, so beside a steep edge they take in its tail.", "The rest of the states lies in shells that aren't named, such as most elements' outer s, or in no orbital, as between the atoms. Most metals' empty p shells aren't projected on, so their neighbours' counts and shares take in part of that weight.", "The remaining notes are on the crystal's structure and ground state.", "r²SCAN puts the magnetic metals Cr, Fe and Co too low in energy beside many of their compounds, so one that has been made can seem unstable, most of all where that element is among its competing phases.", "r²SCAN can give a metal moments that are too large, or that the real one lacks, and can choose the wrong order."], "caution": "The crystal's structure or ground state is in some doubt; see the notes after the results.", "structure": {"cell": {"a": 2.718, "c": 24.344}, "sites": [["Co", "2a", 0, 0, 0], ["Co", "4e", 0, 0, 0.2792], ["Rh", "4e", 0, 0, 0.151], ["Rh", "4e", 0, 0, 0.4296]], "relaxed_in": "r²SCAN", "starting_structure": "a calculated one from the Alexandria database"}, "values": {"filled_shells": {"Co 3d": {"electrons_per_atom": 7.6, "centre_eV": -3.13, "lower_mark_eV": -5.2, "upper_mark_eV": -0.8}, "Rh 4d": {"electrons_per_atom": 8.3, "centre_eV": -2.85, "lower_mark_eV": -5.2, "upper_mark_eV": -0.6}}, "states_at_the_fermi_level_per_eV_per_atom": 0.96, "mean_states_per_eV_per_atom_in_ranges_from_the_fermi_level": {"−1.5 to 0 eV": 1.25, "−0.3 to 0 eV": 1.19, "0 to 0.3 eV": 0.98, "0 to 1.5 eV": 1.11}, "shares_at_the_fermi_level_percent": {"Rh 4d": 53, "Co 3d": 39, "the rest": 8}, "states_at_the_fermi_level_per_eV_per_atom_of_its_element": {"Co 3d": 0.88, "Rh 4d": 0.89}}, "ground_state": {"method": "r²SCAN", "program": "our DFT code", "energy_above_hull_meV_per_atom": 60, "magnetic_order": "ferromagnetic"}, "notes_on_the_results": {"notes": ["Within 1.5 eV of the Fermi level the density of states, per eV and atom and averaged over about 0.1 eV, is highest (1.48) at +1.15 eV. Within 1.5 eV of the Fermi level it is lowest (0.62) at the upper end of that range.", "The remaining notes are on the crystal's structure and ground state.", "The ground state leaves out spin–orbit coupling, which is strong on Rh, and can change or remove the moments, and with them the order and any gap."]}, "run_times": {"this_property": ["Our DFT code, r²SCAN single point with density of states (7 atoms, 13×13×13 k-mesh, 24×24×24 k-mesh for the density of states, spin-polarised): 74 s on 16 vCPUs (AMD EPYC)."]}}